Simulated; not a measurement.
{"formula": "ScFe8Al3", "space_group": "P3m1", "property": "plasma frequency and Fermi velocity", "method": {"name": "r²SCAN", "program": "The DFT code and BoltzTraP2 26.3.1", "known_error": "In our tests on 28 metals, its plasma frequencies missed the measured ones by 13% in the median and were mostly too high, most of all in the magnets Fe and FeSn, at 1.7 and 2.6 times the measured."}, "notes": ["BoltzTraP2 interpolated the bands from 553 irreducible k-points. The sums over the Fermi surface are at 300 K, without spin–orbit coupling. The plasma frequency is Drude's, unscreened. All electrons are taken to have one mean free path λ, which isn't calculated. Correlations that make electrons heavier are left out.", "These are the figures of the magnetic order that is given, and can change much with that order.", "The remaining notes are on the crystal's structure and ground state.", "r²SCAN puts the magnetic metals Cr, Fe and Co too low in energy beside many of their compounds, so one that has been made can seem unstable, most of all where that element is among its competing phases.", "r²SCAN can give a metal moments that are too large, or that the real one lacks, and can choose the wrong order."], "caution": "The crystal's structure or ground state is in some doubt; see the notes after the results.", "structure": {"cell": {"a": 4.862, "c": 7.76}, "sites": [["Sc", "1a", 0, 0, 0], ["Fe", "1b", "1/3", "2/3", 0.0637], ["Fe", "1b", "1/3", "2/3", 0.5624], ["Fe", "3d", 0.1642, 0.8358, 0.3213], ["Fe", "3d", 0.5049, 0.4951, 0.8096], ["Al", "1a", 0, 0, 0.6226], ["Al", "1c", "2/3", "1/3", 0.1353], ["Al", "1c", "2/3", "1/3", 0.4999]], "relaxed_in": "r²SCAN", "starting_structure": "a calculated one from the Alexandria database"}, "values": {"plasma_frequency_eV": 1.76, "rms_fermi_velocity_1e5_m_per_s": 1.41, "resistivity_times_mean_free_path_1e-16_ohm_m2": 26.1, "lowest_plasma_frequency_eV": 1.44, "highest_plasma_frequency_eV": 1.9, "resistivity_times_mean_free_path_along_best_axis_1e-16_ohm_m2": 22.8, "resistivity_times_mean_free_path_along_worst_axis_1e-16_ohm_m2": 36.5}, "ground_state": {"method": "r²SCAN", "program": "dft", "energy_above_hull_meV_per_atom": 134, "magnetic_order": "antiferromagnetic", "kind_of_order_is_decided_in_this_method": false}, "notes_on_the_results": {"notes": ["The plasma frequency is 1.90 eV in the ab plane and 1.44 along c, with a root mean square of 1.76. On their own k-mesh, these sums have 0.78 states per eV and atom at the Fermi level.", "The resistivity times λ is 22.8 × 10⁻¹⁶ Ω m² in the ab plane and 36.5 along c, with a harmonic mean of 26.1.", "The remaining notes are on the crystal's structure and ground state.", "The magnetic order is undecided, since the lowest states are too close to rank with confidence."]}, "run_times": {"this_property": ["r²SCAN single point with band energies, 11 runs (24 atoms, 400 k-points, spin-polarised): from 28 s (bands at 36 k-points) to 4.0 min (bands at 276 k-points) on 16 vCPUs, summing to 26 min.", "BoltzTraP2, band interpolation and Boltzmann transport, 4 runs (24 atoms, 30 bands): from 5 s (99 irreducible k-points) to 9 s (553 irreducible k-points) on 4 vCPUs (AMD EPYC), summing to 26 s.", "Together these used 7.0 vCPU-hours."]}}